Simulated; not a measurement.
{"formula": "LaCo2Zn", "space_group": "R3m", "property": "optical response and colour of a metal", "method": {"name": "r²SCAN", "program": "dft", "known_error": "In our tests on 21 metals, its reflectance near 633 nm missed the measured one by 4 percentage points in the median, but by 19 to 28 in copper, TiN and AuAl₂, and in an earlier test by 38 in VN."}, "notes": ["The spectrum is that of independent particles, without local fields or spin–orbit coupling. The free electrons' damping isn't calculated, but taken as 0.1 eV. The transitions between bands are smeared by 0.1 eV, and their lifetimes, which would smooth peaks and dips, are left out.", "A reflectance is a flat surface's at normal incidence, and the colour is that of its mirror reflection in daylight. They and ε are means over polarisations. The film is free-standing and has that mean ε, and the sunlight is AM1.5G. The sphere is far smaller than the wavelength, and a value for a range is a mean over photon energy.", "These are the figures of the magnetic order that is given, and can change much with that order. The plasma energy and colour can be far off if the moments are false. r²SCAN misplaces the f levels of La, so the transitions from or to them are unreliable.", "The lowest plasmon is taken as the first energy at which ε₁ rises through zero with an ε₂ under 2, or under 5 if that zero is sharp. The strongest peak of energy loss can lie far higher. Over 8 eV ε₁ often grazes zero, so the plasmon can be many eV wide, and another zero could have counted. Its energy hasn't been tested against measurement.", "The remaining notes are on the crystal's structure and ground state.", "r²SCAN puts the magnetic metals Cr, Fe and Co too low in energy beside many of their compounds, so one that has been made can seem unstable, most of all where that element is among its competing phases.", "r²SCAN can give a metal moments that are too large, or that the real one lacks, and can choose the wrong order."], "caution": "The crystal's structure or ground state is in some doubt; see the notes after the results.", "structure": {"cell": {"a": 4.078, "c": 15.748}, "sites": [["La", "3a", 0, 0, 0], ["Co", "3a", 0, 0, 0.1973], ["Co", "3a", 0, 0, 0.5221], ["Zn", "3a", 0, 0, 0.8064]], "relaxed_in": "r²SCAN", "starting_structure": "a calculated one from the Alexandria database"}, "values": {"unscreened_plasma_energy_of_free_electrons_eV": 3.56, "least_unscreened_plasma_energy_over_polarisations_eV": 2.72, "polarisation_of_plasmon_and_onset": "across c", "lowest_plasmon_eV": 12.28, "interband_onset_eV": null, "reflectance_percent": {"450 nm": 53, "550 nm": 54, "633 nm": 54, "650 nm": 54}, "permittivity_at_633_nm": {"ε1": -0.59, "ε2": 21}, "interband_ε2": {"0.5 eV": 38, "0.75 eV": 34, "1 eV": 34, "1.25 eV": 28, "1.5 eV": 25, "2 eV": 21, "3 eV": 14, "5 eV": 5.3}, "plasmonic_quality_−ε1/ε2_at_633_nm": 0.03, "colour_CIELAB": {"L*": 79, "a*": -1, "b*": 1, "C*": 1}, "sunlight_absorbed_by_an_opaque_piece_percent": 43, "daylight_through_a_10_nm_film_percent": 24, "width_of_hyperbolic_range_eV": 0.0, "absorption_of_a_small_sphere_in_water_um2_per_um3": {"400 to 700 nm": 15, "700 to 1350 nm": 5.1}, "mean_interband_ε2_from_800_to_2500_nm": 31}, "ground_state": {"method": "r²SCAN", "program": "dft", "energy_above_hull_meV_per_atom": 62, "magnetic_order": "ferromagnetic", "kind_of_order_is_decided_in_this_method": false}, "notes_on_the_results": {"notes": ["The free electrons' plasma energy is 3.56 eV (3.9 across c and 2.7 along c). The plasmon is given for light polarised across c, where the crystal conducts best. That polarisation's ε₁ first rises through zero at 0.95 eV, but with an ε₂ of 38 that is too damped to count as a plasmon. The lowest zero that is sharp, or has little loss, is the plasmon at 12.28 eV.", "For light polarised across c, the ε₂ of the transitions between bands is already over 1 at 0.3 eV, the lowest energy that is looked at, so no onset is given. A clear window, in which it stays under 1 just above the plasmon, is looked for only where the plasmon lies under 5 eV.", "At 633 nm, by axis, ε is −3.2 + 25i across c and 4.6 + 13i along c. Depending on the polarisation, it reflects 59% across c and 42% along c, a contrast of 17 points.", "The absorption of a small sphere of it in water has no strong, clear peak between 0.5 and 5 eV, but rises to 97 μm² per μm³ by 5 eV. The sphere's plasmon needs ε₁ near −3.5 and a small ε₂.", "From 1.62 eV to 3.11 eV, ε₁ is negative for one polarisation and positive for another, and that is the widest of several such stretches. But to count as hyperbolic it has to be larger in size than ε₂ in both, and no such range is 0.05 eV wide. Within that stretch it comes nearest at 2.41 eV, where ε is −6.2 + 19i across c and 5.0 + 15i along c.", "The remaining notes are on the crystal's structure and ground state.", "The crystal lies 62 meV per atom above another structure of this formula, one from Alexandria in space group Pmma.", "The magnetic order is undecided, since the lowest states are too close to rank with confidence."]}, "run_times": {"this_property": ["r²SCAN single point with independent-particle optics (4 atoms, 4,000 k-points, 77 bands, k·p interpolation between the k-points, spin-polarised): 1.7 min on 16 vCPUs (Intel Xeon)."]}}